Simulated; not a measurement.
{"formula": "Cu3Ag", "space_group": "C2/m", "property": "relaxed structure and formation energy", "method": {"name": "r²SCAN", "program": "dft", "known_error": "On alloys and other crystals with few anions or none in our tests, it missed measured formation enthalpies by 0.05 eV per atom and volumes by 1.5% on average. Its competing phases and elements may have used any of our builds. Put on one zero, their energies agreed within 0.13 meV per atom in nine of ten, but about one magnetic run in fifty ended in another state."}, "notes": ["A learned potential took the relaxation's first steps, and DFT finished it. No distortion of lower symmetry was looked for, except any that an order of spins or orbitals brings, so the crystal may be unstable against one.", "The hull is built from a list of measured and predicted phases of these elements, in the same method. Most of those were relaxed by a learned potential and then loosely by DFT, which in a few left the potential's cell as it was.", "In our tests the cohesive energies of 22 transition metals missed by 0.4 eV per atom on average, and a compound carries its elements' errors in proportion.", "The states at the Fermi level are averaged over about 0.1 eV.", "A label such as Cu1 counts that element's sites, in the structure's order.", "The formation energy is relative to fcc Cu and fcc Ag."], "structure": {"cell": {"a": 9.142, "b": 5.298, "c": 4.538, "beta": 109.49}, "sites": [["Cu", "4i", 0.1198, 0, 0.238], ["Cu", "8j", 0.1237, 0.2398, 0.7546], ["Ag", "4i", 0.3709, 0, 0.7337]], "relaxed_in": "r²SCAN", "before_relaxation": {"source": "a calculated one from the Open Quantum Materials Database", "space_group": "C2/m", "cell": {"a": 9.242, "b": 5.35, "c": 4.582, "beta": 109.41}, "sites": [["Cu", "4i", 0.1196, 0, 0.2376], ["Cu", "8j", 0.1234, 0.2408, 0.7525], ["Ag", "4i", 0.3704, 0, 0.7361]]}}, "values": {"formation_energy_eV_per_atom": 0.095, "energy_above_hull_meV_per_atom": 95, "cohesive_energy_eV_per_atom": 3.54, "band_gap_eV": 0.0, "states_at_fermi_level_per_eV_per_atom": 0.27, "unenhanced_sommerfeld_coefficient_mJ_per_K2_per_mol_of_atoms": 0.63, "density_g_per_cm3": 9.57, "volume_Å3_per_atom": 12.95, "magnetic_order": "none", "dimensions_of_bonding": 3, "is_polar": false, "nearest_neighbours_Å": {"Cu–Cu": 2.51, "Cu–Ag": 2.62}, "neighbours": {"Cu1": "9 Cu at 2.51 to 2.71 Å and 3 Ag (1 at 2.62 and 2 at 2.65 Å) [cuboctahedron]", "Cu2": "8 Cu at 2.54 to 2.76 Å and 4 Ag (2 at 2.62, 1 at 2.67 and 1 at 2.69 Å) [cuboctahedron]", "Ag": "11 Cu at 2.62 to 2.69 Å and 1 Ag at 2.76 Å [cuboctahedron]"}, "lowest_mixture_of_other_formulas": [{"formula": "Cu", "share_of_atoms": 0.75}, {"formula": "Ag", "share_of_atoms": 0.25}], "energy_above_that_mixture_meV_per_atom": 95}, "notes_on_the_results": {"notes": ["Another structure of this formula, one from OQMD in space group P4/nmm, lies 37 meV per atom below the crystal. That structure has a formation energy of 0.058 eV per atom and 12.9 Å³ per atom, and is listed with 8 atoms in its primitive cell. On its own mesh of k-points, that structure's gap is zero in r²SCAN.", "No lower state came from starting with parallel spins."]}, "run_times": {"relaxation_and_ground_state": ["The learned potential PET-MAD, first guess at the structure, which DFT may not use (8 atoms): 12 s on 4 vCPUs (Intel Xeon).", "r²SCAN single point, 4 runs (8 atoms): from 7 s (105 k-points, spin-polarised) to 37 s (336 k-points, spin-polarised, light settings) on 4 vCPUs (Intel Xeon), summing to 82 s.", "r²SCAN single point (8 atoms, 900 k-points): 14 s on 16 vCPUs (Intel Xeon).", "r²SCAN relaxation, 2 runs (8 atoms): 12 s (384 k-points, 5 steps) and 31 s (900 k-points, 6 steps) on 16 vCPUs (Intel Xeon).", "r²SCAN single point with band energies (8 atoms, 432 k-points, bands at 619 k-points): 23 s on 16 vCPUs (Intel Xeon).", "Together these used 28 vCPU-minutes."]}}